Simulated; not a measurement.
{"formula": "InTi4Te8", "space_group": "R-3m", "property": "magnetic moments under pressure", "method": {"name": "r²SCAN+rVV10, from cells of slightly less and more volume with the shape and atoms relaxed, at 0 K", "program": "dft", "known_error": "In our tests of r²SCAN on three strongly magnetic metals, the net moment's fall with pressure was within 12% of the measured one in two of them, but three times too small in YFe₂, and in 29 crystals whose d ln m/d ln V was 1 or more, another meta-GGA found no magnetic order in half, and typically differed by a factor of two in the rest."}, "notes": ["The values leave out spin–orbit coupling."], "caution": "The crystal's structure or ground state is in some doubt; see the notes after the results.", "values": {"log_moment_slope_with_log_volume": 4.37, "hydrostatic_bulk_modulus_GPa": 22.5}, "structure": {"cell": {"a": 7.654, "c": 22.822}, "sites": [["In", "3a", 0, 0, 0], ["Ti", "3b", 0, 0, 0.5], ["Ti", "9d", 0.5, 0, 0.5], ["Te", "6c", 0, 0, 0.2409], ["Te", "18h", 0.1654, 0.8346, 0.5738]], "relaxed_in": "r²SCAN+rVV10", "starting_structure": "a calculated one from the Alexandria database"}, "ground_state": {"method": "r²SCAN+rVV10", "program": "dft", "energy_above_hull_meV_per_atom": 44, "magnetic_order": "ferromagnetic"}, "notes_on_the_results": {"notes": ["With 2% less and more volume (steps of 0.02 in ln V), and the shape and atoms relaxed, in the same magnetic order, the pressure changes by +0.49 and −0.41 GPa, which is a bulk modulus of 22.5 GPa. Each 1% of volume changes a by 0.15% and c by 0.69%.", "The integral of the spin density's size, which is 0.11 μB per atom, changes by −8.11% when squeezed and by +9.37% when stretched, so d ln m/d ln V is 4.37. The net moment changes by −0.049 and +0.058 μB per formula unit.", "The remaining notes are on the crystal's structure and ground state.", "DFT often gives a metal weak moments that the real one lacks, so this one's may not be real."]}, "run_times": {"this_property": ["r²SCAN+rVV10 relaxation in a fixed cell, 5 runs (13 atoms, 245 k-points, spin-polarised): from 33 s (2 steps) to 65 s (3 steps) on 16 vCPUs (Intel Xeon), summing to 4.4 min."]}}